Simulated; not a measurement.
{"formula": "Sr3Ga2(SeO3)6", "space_group": "R-3c", "property": "electric field gradients and quadrupole couplings", "method": {"name": "r²SCAN", "program": "dft", "known_error": "In our tests on 74 crystals, 83 quadrupole couplings of various elements lay typically 10% from the measured ones, and within 25% four times in five, though small ones can be far off."}, "notes": ["The gradients are for atoms at rest. Vzz is the tensor's principal value of largest size. A coupling is the size of eQVzz/h, for the isotope's tabulated quadrupole moment Q (Stone, IAEA, INDC(NDS)-0833, 2021). A site's number counts its element's sites in the structure's order.", "The remaining notes are on the crystal's structure and ground state.", "The gap in r²SCAN is typically 20 to 30% too narrow, by our tests."], "caution": "Some of these results are doubtful; see the notes after them.", "structure": {"cell": {"a": 8.781, "c": 38.931}, "sites": [["Sr", "18e", 0.4131, 0, 0.25], ["Ga", "6a", 0, 0, 0.25], ["Ga", "6b", 0, 0, 0], ["Se", "36f", 0.0007, 0.2833, 0.6953], ["O", "36f", 0.0335, 0.1918, 0.0313], ["O", "36f", 0.0607, 0.2376, 0.3874], ["O", "36f", 0.0939, 0.2114, 0.2199]], "relaxed_in": "r²SCAN", "starting_structure": "a guess, made by putting other elements into another crystal's structure, and relaxing or resizing it with learned potentials"}, "values": {"sites": {"Sr": {"Vzz_1e21_V_per_m2": -5.71, "asymmetry": 0.86, "isotope": "87Sr", "quadrupole_coupling_size_MHz": 42.1, "highest_NQR_line_MHz": 6.58}, "Ga1": {"Vzz_1e21_V_per_m2": -1.5, "asymmetry": 0.0, "Vzz_axis": "along c", "isotope": "69Ga", "quadrupole_coupling_size_MHz": 6.19, "highest_NQR_line_MHz": 3.09}, "Ga2": {"Vzz_1e21_V_per_m2": -0.139, "asymmetry": 0.0, "Vzz_axis": "along c", "isotope": "69Ga", "quadrupole_coupling_size_MHz": 0.575, "highest_NQR_line_MHz": 0.287}, "Se": {"Vzz_1e21_V_per_m2": -36.5, "asymmetry": 0.15}, "O1": {"Vzz_1e21_V_per_m2": 13.8, "asymmetry": 0.27, "isotope": "17O", "quadrupole_coupling_size_MHz": 8.53, "highest_NQR_line_MHz": 2.52}, "O2": {"Vzz_1e21_V_per_m2": 14.6, "asymmetry": 0.11, "isotope": "17O", "quadrupole_coupling_size_MHz": 9.05, "highest_NQR_line_MHz": 2.71}, "O3": {"Vzz_1e21_V_per_m2": 13.7, "asymmetry": 0.53, "isotope": "17O", "quadrupole_coupling_size_MHz": 8.47, "highest_NQR_line_MHz": 2.42}}}, "ground_state": {"method": "r²SCAN", "program": "dft", "energy_above_hull_meV_per_atom": 0, "magnetic_order": "none"}, "notes_on_the_results": {"notes": ["By Löwdin's projections, Ga1's p orbital along the axis of Vzz holds 0.44 electrons, and the two across it 0.44 each on average; Ga2's p orbital along the axis of Vzz holds 0.43 electrons, and the two across it 0.44 each on average. These counts move charge from anions to cations, so they compare only between sites with like neighbours, and to about 0.03 electron. In our tests an imbalance of under 0.2 electron followed the gradient poorly.", "Where the asymmetry is near 1, Vzz's sign and axis say little."]}, "run_times": {"this_property": ["r²SCAN single point with electric field gradients (58 atoms, 49 k-points): 18 s on 16 vCPUs (AMD EPYC).", "r²SCAN single point (58 atoms, 49 k-points): 29 s on 16 vCPUs (AMD EPYC).", "Together these used 13 vCPU-minutes."]}}